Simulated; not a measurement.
{"formula": "Ta4AlC3", "space_group": "P6_3/mmc", "property": "relaxed structure and ground state", "method": {"name": "SCAN", "program": "VASP 6.6.1", "in_general": "The crystal is relaxed with density functional theory in VASP, a plane-wave PAW code, using SCAN, a meta-GGA functional, with spin. DFT starts from a learned potential's guess (PET-MAD or PET-OMat) where that lies near the starting structure, and from the starting structure too where the guess goes far. A few collinear magnetic orders are tried wherever a moment survives, and the relaxation keeps the starting symmetry unless such an order lowers it. All this is at 0 K, for perfectly ordered crystals, without zero-point energy, spin–orbit coupling, a Hubbard U or long-range dispersion forces. VASP gives the energies, forces and stresses, and our own optimiser moves the atoms and the cell, with the stress corrected for the finite cutoff.", "caveats": ["Two forms have this group. This is α, of the Ti₄AlN₃ type, and β is calculated apart."]}, "structure": {"cell": {"a": 3.11, "c": 24.072}, "sites": [["Ta", "4e", 0, 0, 0.1573], ["Ta", "4f", "1/3", "2/3", 0.0553], ["Al", "2c", "1/3", "2/3", 0.25], ["C", "2a", 0, 0, 0], ["C", "4f", "1/3", "2/3", 0.608]], "relaxed_in": "SCAN", "starting_structure": "a measured one from the Crystallography Open Database", "before_relaxation": {"space_group": "P6_3/mmc", "cell": {"a": 3.112, "c": 24.111}, "sites": [["Ta", "4e", 0, 0, 0.158], ["Ta", "4f", "1/3", "2/3", 0.0548], ["Al", "2c", "1/3", "2/3", 0.25], ["C", "2a", 0, 0, 0], ["C", "4f", "1/3", "2/3", 0.6079]]}}, "values": {"volume_Å3_per_atom": 12.6, "density_g_per_cm3": 12.96, "formation_energy_eV_per_atom": -0.58, "band_gap_eV": 0.0, "magnetic_order": "none"}, "measured": ["Measured at an unlisted temperature: a = 3.112 Å and c = 24.111 Å (Etzkorn et al., Inorganic Chemistry, 2007; COD 4307746). The relaxed volume is 0.3% smaller. In the measured cell, the relaxed fractional coordinates put every atom within 0.02 Å of its measured place."], "notes_on_the_results": {"notes": ["Relaxed Ta₄AlC₃: space group P6_3/mmc, 16 atoms in the primitive cell, 12.60 Å³ per atom, 12.96 g/cm³", "Neighbours: Ta1 has 3 C at 2.15 Å, 3 Al at 2.86 Å and 9 Ta (3 at 3.04 and 6 at 3.11 Å). Ta2 has 6 C (3 at 2.20 and 3 at 2.24 Å) and 12 Ta (3 at 3.04, 6 at 3.11 and 3 at 3.21 Å) [TaC₆ octahedron]. Al has 6 Ta at 2.86 Å and 6 Al at 3.11 Å [anticuboctahedron]. C1 has 6 Ta at 2.24 Å. C2 has 6 Ta (3 at 2.15 and 3 at 2.20 Å).", "Formation energy: −0.580 eV per atom, from bcc Ta (space group Im-3m), fcc Al (space group Fm-3m) and graphite (space group P6_3/mmc).", "Magnetism: no moments survive from a start with parallel spins.", "Band gap (SCAN): none, so it is a metal. The density of states at the Fermi level, averaged over about 0.1 eV, is 0.33 per eV per atom."]}, "run_times": {"this_calculation": ["VASP, SCAN single point, 2 runs (16 atoms): 5.6 min (36 k-points, spin-polarised, light settings) and 22 min (338 k-points) on 4 vCPUs (Intel Xeon).", "The learned potential PET-OMat, finite-difference Hessian to precondition DFT's relaxation, 2 runs (16 atoms): 14 to 16 s each on 4 vCPUs (Intel Xeon).", "VASP, SCAN relaxation, 2 runs (16 atoms): 12 min (200 k-points, 4 steps) and 17 min (338 k-points, 3 steps) on 16 vCPUs.", "VASP, SCAN single point, with its SCF unconverged, 2 runs (16 atoms, 200 k-points, spin-polarised, light settings): 44 to 45 min each on 4 vCPUs (Intel Xeon).", "VASP, check of an input that wasn't run, unfinished: 2 s on 4 vCPUs (Intel Xeon).", "VASP, SCAN single point with band energies (16 atoms, 338 k-points, bands at 90 k-points): 15 min on 16 vCPUs (AMD EPYC).", "Together these used 20 vCPU-hours."]}}